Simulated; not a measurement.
{"material": "Zn0.67Mg0.33O with La on 4.17% of the cation sites and compensating vacancies on 2.08% of the cation sites, stress-free", "series": ["Zn0.67Mg0.33O with 2 X on cation sites and 1 cation vacancy, in a cell of 48 formula units, stress-free: the element X changes", "Zn0.67Mg0.33O with 2n La on cation sites and n cation vacancies, in a cell of 48 formula units, stress-free: the number n changes"], "method": "Plane-wave PAW DFT in our DFT code, with static nuclei, in a neutral periodic cell of 48 formula units, Zn29Mg16La2O48. Structures were searched with the learned potential PET-MAD, which also proposed the steps, and relaxed on r²SCAN+rVV10's forces at the k-point (¼, ¼, ¼). Values in r²SCAN, PBEsol and LDA are each relaxed again in that functional, on its own lattice, and HSE06's are single points on the r²SCAN+rVV10 structures. Energies, gaps and charges are taken on four k-points that include Γ, after a search for lower electronic states, which also tries spin in the main method, and in the others if the gap is narrow. A gap is between the last filled and the first empty level there, a defect's included. The smooth cutoff is centred at 570 eV, or 510 eV in HSE06. The cell's size and c/a are free, and it keeps its hexagonal or cubic shape. The cations are in one fixed quasi-random arrangement. Coordinations are Hoppe's effective ones, with their weighted bond lengths. PET-MAD tried each compensating vacancy or guest anion on each site in turn, separately in each stress-free phase. The layered structure is the wurtzite's own cell, relaxed with each column's mean buckling held at zero, so it needn't be a minimum. Rock salt and zinc blende have a quasi-random arrangement of their own. Two cells' levels are lined up by the mean electrostatic potential at their O atoms. There is no vibrational, surface or interface energy.", "known_errors": ["The checks against measurements give mean differences, for r²SCAN+rVV10 unless another method is named. Our marks were set beforehand. A value's is in brackets, and changes between compositions or stresses have to be within 50% of their size, with 80% going the right way.", "The lattice constant a, against AlScN and GaScN films: 0.8% off on 13 values (mark 1%); the changes are 31% off; 9 of 9 go the right way. This met our marks.", "The ratio c/a, against AlScN, AlBN, GaScN and ZnMgO films: 0.9% off on 20 values (mark 1.5%); the changes are 33% off; 12 of 12 go the right way. This met our marks.", "The HSE06 gap, against AlScN, AlBN, AlYN and ZnMgO films: 12% off on 13 values (mark 10%); the changes are 39% off; 7 of 8 go the right way. This missed our marks.", "The dopant's share past which rock salt is lower than wurtzite, against where it first appears in films: 33% off on 4 values (mark 25%). This missed our marks. It's 49% against 35 to 40% in AlScN, 37% against 58% in ZnMgO, and 19% against 30% in AlCrN.", "Other dopants weren't checked, nor the effects of vacancies or strain.", "VASP's r²SCAN+rVV10 differs by 1% on 7 energies (of 339 meV per formula unit on average).", "In undoped crystals, on 33 energies (of 350 meV per formula unit on average), the differences from the RPA are 3% for r²SCAN+rVV10, 5% for r²SCAN, 9% for PBEsol, 6% for LDA and 4% for HSE06.", "A doped cell's stress-free phases are searched twice, the second time harder. So a lower form may remain.", "Another quasi-random arrangement of the dopants changed 36 energies between phases by 5% on average, and 27 meV per formula unit at most."], "energy_over_the_wurtzite_phase_meV_per_formula_unit": {"layered hexagonal (held flat)": {"r²SCAN+rVV10": 36.7, "r²SCAN": 46.1, "PBEsol": 44.5, "LDA": 40.5, "HSE06": 55.1, "methods_agree_on_the_sign": "yes"}, "rock salt": {"r²SCAN+rVV10": 36.4, "r²SCAN": 81.7, "PBEsol": 77.1, "LDA": 58.1, "HSE06": 126.9, "methods_agree_on_the_sign": "yes"}, "zinc blende": {"r²SCAN+rVV10": 39.6, "r²SCAN": 40.2, "PBEsol": 36.5, "LDA": 35.1, "HSE06": 44.7, "methods_agree_on_the_sign": "yes"}}, "lowest_of_these": {"r²SCAN+rVV10": "wurtzite", "r²SCAN": "wurtzite", "PBEsol": "wurtzite", "LDA": "wurtzite", "HSE06": "wurtzite"}, "changes": {"from": "ZnO with Mg on 33.3% of the cation sites, stress-free", "the layered hexagonal (held flat) phase's energy over the wurtzite phase's, in meV per formula unit": {"r²SCAN+rVV10": -5.5, "r²SCAN": -7.6, "PBEsol": -10.8, "LDA": -9.4, "HSE06": -12.3, "methods_agree_on_the_sign": "yes"}, "the rock salt phase's energy over the wurtzite phase's, in meV per formula unit": {"r²SCAN+rVV10": 20.9, "r²SCAN": 16.7, "PBEsol": 4.2, "LDA": 7.3, "HSE06": 10.3, "methods_agree_on_the_sign": "yes"}, "the zinc blende phase's energy over the wurtzite phase's, in meV per formula unit": {"r²SCAN+rVV10": 11.2, "r²SCAN": 11.4, "PBEsol": 11.9, "LDA": 11.3, "HSE06": 11.1, "methods_agree_on_the_sign": "yes"}, "the wurtzite phase's gap, in eV": {"r²SCAN+rVV10": 0.09, "r²SCAN": 0.04, "PBEsol": 0.03, "LDA": 0.09, "HSE06": -0.02, "methods_agree_on_the_sign": "too close to tell"}, "the wurtzite phase's last filled and first empty levels, in eV": {"HSE06": [0.04, 0.03]}}, "phases": {"wurtzite": {"search": "PET-MAD relaxed 91 starts, of which 90 kept this phase, and r²SCAN+rVV10 refined 2.", "r²SCAN+rVV10": {"a_A": 3.282, "c_A": 5.12, "c_over_a": 1.56, "mean_u": 0.3951, "least_and_most_buckling_of_a_column_A": [0.02, 0.6], "volume_per_cation_site_A3": 23.87, "by_element": {"Zn": {"coordination": 4.0, "bond_A": 1.973, "bader_charge_e": 1.27}, "Mg": {"coordination": 4.0, "bond_A": 1.97, "bader_charge_e": 1.74}, "La": {"coordination": 4.2, "bond_A": 2.306, "bader_charge_e": 2.07}, "O": {"coordination": 3.8, "bond_A": 1.976, "bader_charge_e": -1.43}}}, "r²SCAN": {"a_A": 3.292, "c_A": 5.139}, "PBEsol": {"a_A": 3.291, "c_A": 5.138}, "LDA": {"a_A": 3.248, "c_A": 5.076}, "gap_eV": {"r²SCAN+rVV10": 2.12, "r²SCAN": 2.11, "PBEsol": 1.51, "LDA": 1.68, "HSE06": 3.32}, "lowest_sites_found": [{"what": "cation vacancy", "bonded_sites": ["O", "O", "O", "O"], "nearest_dopant_A": 3.2}]}, "layered hexagonal (held flat)": {"r²SCAN+rVV10": {"a_A": 3.471, "c_A": 4.387, "c_over_a": 1.264, "mean_u": 0.5, "least_and_most_buckling_of_a_column_A": [0.0, 0.0], "volume_per_cation_site_A3": 22.88, "by_element": {"Zn": {"coordination": 4.5, "bond_A": 2.034, "bader_charge_e": 1.3}, "Mg": {"coordination": 4.7, "bond_A": 2.03, "bader_charge_e": 1.74}, "La": {"coordination": 4.9, "bond_A": 2.307, "bader_charge_e": 2.05}, "O": {"coordination": 4.4, "bond_A": 2.039, "bader_charge_e": -1.45}}}, "r²SCAN": {"a_A": 3.479, "c_A": 4.404}, "PBEsol": {"a_A": 3.475, "c_A": 4.412}, "LDA": {"a_A": 3.436, "c_A": 4.349}, "gap_eV": {"r²SCAN+rVV10": 2.0, "r²SCAN": 2.04, "PBEsol": 1.46, "LDA": 1.57, "HSE06": 3.23}, "last_filled_and_first_empty_levels'_shifts_from_the_wurtzite_phase_eV": {"HSE06": [0.17, 0.08]}}, "rock salt": {"search": "PET-MAD relaxed 91 starts, of which 91 kept this phase, and r²SCAN+rVV10 refined 17.", "r²SCAN+rVV10": {"a_A": 4.291, "volume_per_cation_site_A3": 19.75, "by_element": {"Zn": {"coordination": 5.7, "bond_A": 2.126, "bader_charge_e": 1.31}, "Mg": {"coordination": 5.9, "bond_A": 2.108, "bader_charge_e": 1.75}, "La": {"coordination": 5.9, "bond_A": 2.331, "bader_charge_e": 2.02}, "O": {"coordination": 5.6, "bond_A": 2.125, "bader_charge_e": -1.46}}}, "r²SCAN": {"a_A": 4.304}, "PBEsol": {"a_A": 4.302}, "LDA": {"a_A": 4.25}, "gap_eV": {"r²SCAN+rVV10": 2.39, "r²SCAN": 2.39, "PBEsol": 1.69, "LDA": 1.91, "HSE06": 3.55}, "last_filled_and_first_empty_levels'_shifts_from_the_wurtzite_phase_eV": {"HSE06": [0.2, 0.43]}, "lowest_sites_found": [{"what": "cation vacancy", "bonded_sites": ["O", "O", "O", "O", "O", "O"], "nearest_dopant_A": 3.0}]}, "zinc blende": {"search": "PET-MAD relaxed 91 starts, of which 91 kept this phase, and r²SCAN+rVV10 refined 17.", "r²SCAN+rVV10": {"a_A": 4.571, "volume_per_cation_site_A3": 23.88, "by_element": {"Zn": {"coordination": 4.0, "bond_A": 1.972, "bader_charge_e": 1.26}, "Mg": {"coordination": 4.0, "bond_A": 1.963, "bader_charge_e": 1.73}, "La": {"coordination": 4.1, "bond_A": 2.314, "bader_charge_e": 2.07}, "O": {"coordination": 3.8, "bond_A": 1.972, "bader_charge_e": -1.43}}}, "r²SCAN": {"a_A": 4.585}, "PBEsol": {"a_A": 4.583}, "LDA": {"a_A": 4.525}, "gap_eV": {"r²SCAN+rVV10": 2.07, "r²SCAN": 2.09, "PBEsol": 1.52, "LDA": 1.66, "HSE06": 3.3}, "last_filled_and_first_empty_levels'_shifts_from_the_wurtzite_phase_eV": {"HSE06": [-0.09, -0.11]}, "lowest_sites_found": [{"what": "cation vacancy", "bonded_sites": ["O", "O", "O", "O"], "nearest_dopant_A": 3.2}]}}, "r²SCAN+rVV10_structure_of_the_wurtzite_phase": {"cell_A": [[9.845, 0.0, 0.0], [0.0, 11.368, 0.0], [0.0, 0.0, 10.24]], "fractional_positions": {"Zn": "0.9982 0.9993 0.0033; 0.1709 0.2396 0.0007; 0.9975 0.1602 0.2456; 0.9988 0.9966 0.5001; 0.1588 0.2569 0.4955; 0.0025 0.1613 0.7502; 0.1961 0.4129 0.7677; 0.1698 0.9213 0.2554; 0.0087 0.6882 0.7715; 0.1714 0.9259 0.7590; 0.3355 0.1664 0.2584; 0.4985 0.4169 0.2478; 0.4958 0.2523 0.5002; 0.3443 0.5019 0.0080; 0.4983 0.7514 0.0023; 0.4992 0.9154 0.2528; 0.4956 0.7478 0.5038; 0.4953 0.9168 0.7538; 0.8320 0.2526 0.9927; 0.6579 0.1636 0.2449; 0.6588 0.9959 0.5037; 0.8236 0.2312 0.4838; 0.6644 0.1662 0.7498; 0.6759 0.4958 0.9975; 0.8244 0.9200 0.2554; 0.6502 0.5030 0.4847; 0.8243 0.7527 0.5187; 0.6594 0.6707 0.7577; 0.8323 0.9230 0.7535", "Mg": "0.1674 0.4018 0.2406; 0.0072 0.4954 0.9746; 0.1735 0.7560 0.0035; 0.1664 0.7548 0.5211; 0.3352 0.0036 0.0042; 0.4988 0.2533 0.9961; 0.3312 0.0002 0.5012; 0.3331 0.1701 0.7450; 0.5069 0.4204 0.7481; 0.3388 0.6686 0.2581; 0.3185 0.4972 0.4985; 0.3348 0.6633 0.7554; 0.6655 0.0023 0.9982; 0.8282 0.4006 0.2502; 0.8278 0.7558 0.9989; 0.6571 0.6671 0.2465", "La": "0.9968 0.6516 0.2668; 0.8744 0.4324 0.6743", "O": "0.9968 0.9920 0.1974; 0.1671 0.2353 0.1930; 0.9982 0.1612 0.4400; 0.1647 0.4130 0.4303; 0.0019 0.9963 0.6943; 0.1628 0.2546 0.6943; 0.9995 0.1648 0.9430; 0.1848 0.4068 0.9615; 0.9945 0.4698 0.1747; 0.1826 0.7567 0.1959; 0.9951 0.6782 0.4832; 0.1667 0.9155 0.4485; 0.0450 0.5221 0.7707; 0.1767 0.7596 0.7114; 0.0006 0.6755 0.9743; 0.1690 0.9221 0.9514; 0.3356 0.0020 0.1971; 0.4955 0.2519 0.1893; 0.3292 0.1662 0.4513; 0.4877 0.4165 0.4410; 0.3346 0.0046 0.6931; 0.5012 0.2541 0.6949; 0.3385 0.1647 0.9373; 0.5057 0.4187 0.9410; 0.3303 0.5034 0.2010; 0.4966 0.7509 0.1956; 0.3252 0.6672 0.4506; 0.4943 0.9134 0.4462; 0.3432 0.5010 0.6908; 0.4964 0.7517 0.6969; 0.3341 0.6661 0.9470; 0.4987 0.9176 0.9471; 0.6611 0.9990 0.1905; 0.8282 0.2384 0.1888; 0.6520 0.1587 0.4385; 0.8095 0.4027 0.4427; 0.6627 0.9982 0.6970; 0.8347 0.2299 0.6802; 0.6638 0.1674 0.9427; 0.8335 0.4137 0.9253; 0.6702 0.4992 0.1953; 0.8137 0.7573 0.1911; 0.6647 0.6704 0.4399; 0.8275 0.9166 0.4494; 0.6587 0.5128 0.6813; 0.8320 0.7510 0.7139; 0.6647 0.6658 0.9501; 0.8311 0.9209 0.9458"}}, "run_times": ["one phase's search with PET-MAD, and its r²SCAN+rVV10 relaxations in our DFT code, 6 runs (95 atoms): 153 to 875 s each on 8 vCPUs (AMD EPYC, AMD EPYC 9755, Intel Xeon).", "one route's r²SCAN+rVV10 relaxations and elastic bands in our DFT code, with starts and steps from PET-MAD (95 atoms): 678 s on 8 vCPUs (AMD EPYC 9755).", "r²SCAN+rVV10 single points in our DFT code, with a search for lower electronic states and Bader charges (95 atoms): 759 s on 8 vCPUs (AMD EPYC 9755).", "the phases, bands and saddle relaxed again in r²SCAN, in our DFT code, with steps from PET-MAD (95 atoms): 791 s on 8 vCPUs (AMD EPYC 9755).", "r²SCAN single points in our DFT code, with a search for lower electronic states (95 atoms): 137 s on 8 vCPUs (AMD EPYC 9755).", "the phases, bands and saddle relaxed again in PBEsol, in our DFT code, with steps from PET-MAD (95 atoms): 757 s on 8 vCPUs (AMD EPYC 9755).", "PBEsol single points in our DFT code, with a search for lower electronic states (95 atoms): 117 s on 8 vCPUs (AMD EPYC 9755).", "the phases, bands and saddle relaxed again in LDA, in our DFT code, with steps from PET-MAD (95 atoms): 643 s on 8 vCPUs (AMD EPYC 9755).", "LDA single points in our DFT code, with a search for lower electronic states (95 atoms): 87 s on 8 vCPUs (AMD EPYC 9755).", "HSE06 single points in our DFT code, with a search for lower electronic states (95 atoms): 43 s on one H100."]}